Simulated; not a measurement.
{"title": "PH₂* → PH* + H*, at two bonded surface atoms (In–PH₂ and As–H) on InAs(110)", "sort": "decomposition of an adsorbed fragment", "process": "epitaxy on InAs from the vapour, or its doping, pretreatment or contamination", "equation": "PH₂* → PH* + H*", "surface": "InAs(110): unreconstructed, and the face of cleavage rather than the usual one of growth. It is clean but for the reacting site. The site is two bonded surface atoms (In and As), of which the first bears PH₂ and the second H. In the equation, * marks a group on the surface.", "series": [{"series": "decomposition of an adsorbed fragment, as the crystal changes (reaction: PH₂* → PH* + H*; face: (110); cover of the other sites: none; site: two bonded surface atoms; other atom's group: H)", "what_changes": "the crystal", "here": "InAs, at two bonded surface atoms (In–PH₂ and As–H)"}, {"series": "decomposition of an adsorbed fragment, as the reaction changes (crystal: InAs; face: (110); cover of the other sites: none; site: two bonded surface atoms; other atom's group: H)", "what_changes": "the reaction", "here": "PH₂* → PH* + H*, at two bonded surface atoms (In–PH₂ and As–H)"}], "method": {"slab": "The slab has 5 atomic layers, and was built at the bulk's r²SCAN+rVV10 lattice constants. Its lowest layer is held, as is the underside's ending of H. The top's reconstruction and cover were chosen, and weren't tested against others. For this record DFT relaxed all but the 24 held atoms of the slab's 76 (In₃₀As₃₀PH₁₅), in a periodic cell of 12.90 by 12.17 Å at 90° (1.57 nm²) that is 25 Å high.", "dft": "Plane-wave PAW DFT in our DFT code, with a cutoff of 510 eV (around which the plane waves fade out), a 2×2 mesh of k-points shifted from Γ by 0.5 and 0.5 of a step, Gaussian smearing of 0.02 eV and a dipole correction. Structures were converged on r²SCAN+rVV10's own forces, to 0.03 eV/Å unless a doubt says otherwise, by our optimiser, in which a learned potential only chooses the next point. Each energy is then a single point with a search for lower electronic states, magnetic ones included. The values in HSE06-D3(BJ), rev-vdW-DF2, RPBE and ωB97M-V are such single points on r²SCAN+rVV10's structures, and not those methods' own minima or saddles. RPBE has no dispersion term, so can put a state that dispersion binds, as it does a large adsorbed molecule, far too high.", "search": "Paths were searched with the potential PET-MAD (PET-MAD-S 1.6, learned from r²SCAN without spin), with D3(BJ) added. From 11 choices of reacting atoms it relaxed 104 poses with the bonds half made, tried to climb from 16 of them to saddles, and drove the bonds from 10 other starts, and found 12 paths, repeats included. The choices were of these sorts: the group's H moves to a surface As atom that is bonded to its site, and its P atom bonds to a surface As atom that is bonded to its site; the group's H moves to a surface As atom that is bonded to its site, and its P atom bonds to a surface In atom that is two bonds from its site; the group's H moves to a surface As atom that is three or more bonds from its site, and its P atom bonds to a surface As atom that is bonded to its site; the group's H moves to a surface As atom that is three or more bonds from its site, and its P atom bonds to a surface In atom that is two bonds from its site; the group's H moves to a surface In atom that is two bonds from its site, and its P atom bonds to a surface As atom that is bonded to its site. 4 of the lowest paths were then tried in DFT. The record gives one that runs downhill from the gas if there is one, and otherwise the lowest, preferring those without side reactions. Each saddle has a negative curvature in DFT, and was followed down on both sides. A lower path, or another reaction altogether, may exist.", "zero_point_terms": "They are harmonic, from the vibrations of 14 atoms at and around the reacting bonds, with all the others held. Each is for r²SCAN+rVV10's own states, and needn't suit a method whose value is between others.", "warnings": "The optimiser's points go through the program's interface for dynamics, which can warn of a trajectory's energy whenever the search jumps to an unrelated structure. A real change of electronic state at a given structure shows against its single point, and is then listed as a doubt."}, "known_errors": ["This sort of step missed our check against measurements. Against a barrier that we estimated from the measured lifetime of SiH₃ on Si(001) and an assumed prefactor, with zero-point terms added and the lowest of our mechanisms, r²SCAN+rVV10 was 0.34 eV too low (36% of its size). On the same structures the error was 0.34 eV (37%) in HSE06-D3(BJ), 0.53 eV (56%) in rev-vdW-DF2, 0.40 eV (43%) in RPBE.", "In 94 random steps of this kind, a second search with two to four times the tries found a path more than 0.1 eV lower, or one with no barrier, in 6, where barriers averaged 1.0 eV. Six slower ones hadn't ended, and neither search can find a mechanism that wasn't among its routes.", "On our structures, mostly of non-metals, VASP's single points repeated 133 of r²SCAN+rVV10's barriers to 0.008 eV on average (1% of their mean size), and 159 reaction energies to 0.012 eV (1%). A finer k-mesh moved such values by under 0.01 eV on average (under 1%), and by 0.17 eV at most.", "Energies are electronic ones, extrapolated to no smearing, with no zero-point, thermal or entropy terms and no spin–orbit coupling. They hold for this slab and coverage, and the slab's size wasn't varied for this case."], "doubts": ["Some of these results are doubtful; see the notes after them."], "reacting_bonds": {"site_and_mechanism": "the group's H moves to a surface As atom that is three or more bonds from its site", "bonds_to_form": ["H75–As10"], "bonds_to_break": ["P74–H75"]}, "outcome": "One saddle was found on the path.", "values": [{"quantity": "barrier", "definition": "The energy of the saddle less that of the surface before the step. The path itself starts 0.18 eV above the latter, and no barrier between those two was calculated.", "eV": {"r²SCAN+rVV10": 1.45, "HSE06-D3(BJ)": 1.51, "rev-vdW-DF2": 1.34, "RPBE": 1.53, "ωB97M-V": 1.91}, "agreement": "The slab's 4 methods with dispersion span 0.57 eV, or 39% of r²SCAN+rVV10's value.", "zero_point_term_to_add_eV": {"r²SCAN+rVV10": -0.06}}, {"quantity": "reverse barrier", "definition": "The energy of the saddle less that of the path's end.", "eV": {"r²SCAN+rVV10": 0.27, "HSE06-D3(BJ)": 0.3, "rev-vdW-DF2": 0.25, "RPBE": 0.36, "ωB97M-V": 0.53}, "agreement": "The slab's 4 methods with dispersion span 0.28 eV, or 104% of r²SCAN+rVV10's value."}, {"quantity": "reaction energy", "definition": "The energy of the path's end less that of the surface before the step. It's negative where the step releases energy. The product is the minimum in which this path ends, and may not be the lowest.", "eV": {"r²SCAN+rVV10": 1.18, "HSE06-D3(BJ)": 1.21, "rev-vdW-DF2": 1.1, "RPBE": 1.17, "ωB97M-V": 1.38}, "agreement": "The slab's 4 methods with dispersion agree on the sign, and span 0.28 eV, or 24% of r²SCAN+rVV10's value. RPBE, without dispersion, has the same sign as r²SCAN+rVV10."}, {"quantity": "reaction energy to the lowest product found", "definition": "The same equation's energy, to the lowest product of a separate search over sites and conformers, which was built by rule and relaxed by DFT. No path to that product was calculated. This case's series take this value. Its route or site, before it relaxed: with the group's P atom in the trough, on three atoms of the surface. In it In2 is bonded to H76, As10, As14 and As11; In8 is bonded to As20, As5, P74 and As4; In9 is bonded to As5, As6 and As21; As11 is bonded to P74, In23, In3 and In2; P74 is bonded to H75, As11 and In8; H76 is bonded to In2.", "eV": {"r²SCAN+rVV10": 0.6, "HSE06-D3(BJ)": 0.62, "rev-vdW-DF2": 0.55, "RPBE": 0.64, "ωB97M-V": 0.73}, "agreement": "The slab's 4 methods with dispersion agree on the sign, and span 0.18 eV, or 30% of r²SCAN+rVV10's value. RPBE, without dispersion, has the same sign as r²SCAN+rVV10."}], "rate_constants": {"about": "log₁₀ of rates in s⁻¹ over one saddle at one site, by harmonic transition-state theory. Each takes its method's energies, and r²SCAN+rVV10's quantum vibrations of the atoms that the zero-point terms cover, with those under 50 cm⁻¹ raised to that. The spread is that of the methods with dispersion. It isn't the whole error, since tunnelling, other paths, anharmonic motion and the other atoms' entropy are left out. None is given where a barrier is too low for the theory, or from a molecule that the method binds by under 3kT. They haven't been checked against measurements, and aren't rates of growth or etching.", "tables": [{"of": "From the surface before the step over the saddle.", "rates": [{"celsius": 400, "log10_per_second": {"r²SCAN+rVV10": 1.0, "HSE06-D3(BJ)": 0.5, "rev-vdW-DF2": 1.8, "RPBE": 0.4, "ωB97M-V": -2.5}, "spread_in_decades": 4.3}, {"celsius": 550, "log10_per_second": {"r²SCAN+rVV10": 2.9, "HSE06-D3(BJ)": 2.5, "rev-vdW-DF2": 3.5, "RPBE": 2.4, "ωB97M-V": 0.0}, "spread_in_decades": 3.5}, {"celsius": 700, "log10_per_second": {"r²SCAN+rVV10": 4.2, "HSE06-D3(BJ)": 3.9, "rev-vdW-DF2": 4.7, "RPBE": 3.8, "ωB97M-V": 1.8}, "spread_in_decades": 2.9}]}]}, "states": {"about": "All of these are r²SCAN+rVV10's, unless a key names another method. An atom's number is its place in the cell, and a bonded neighbour is any atom within about 1.3 times the sum of the covalent radii, which at a saddle can be a mere contact. Energies count from the surface before the step, with any arriving gas far away. An imaginary wavenumber is from DFT's curvature along a direction that the optimiser's model gave, so its size is a lower limit. Stiff vibrations are the harmonic ones above 1300 cm⁻¹, of the atoms around the reacting bonds alone. A slab's gap and edges are those of the whole thin slab at its k-points, surface states and underside included, so they aren't the material's own. Those points omit Γ, so they can overstate even the slab's gap, and serve only to compare states. The dipole is the whole cell's, and is positive where its positive end is on top.", "in_order": [{"state": "the surface before the step", "is": "a minimum", "energy_eV": 0.0, "lengths_Å": {"H75–As10": 4.18, "P74–H75": 1.42}, "stiff_vibrations_per_cm": [2181, 2358, 2369], "bonded_neighbours_Å": {"As4": "H73 1.51, In7 2.63, In16 2.66, In8 2.76", "In8": "P74 2.54, As5 2.63, As20 2.66, As4 2.76", "As10": "In1 2.60, In2 2.61, In22 2.66", "P74": "H75 1.42, H76 1.42, In8 2.54", "H75": "P74 1.42"}, "bader_charges_e": {"As4": -0.35, "In8": 0.84, "As10": -0.65, "P74": 0.73, "H75": -0.51}, "gap_eV": {"r²SCAN+rVV10": 1.81, "HSE06-D3(BJ)": 2.16}, "band_edges_from_the_vacuum_eV": {"r²SCAN+rVV10": {"highest_filled": -5.35, "lowest_empty": -3.54}, "HSE06-D3(BJ)": {"highest_filled": -5.52, "lowest_empty": -3.36}}, "dipole_e_Å": 0.11}, {"state": "the path's start", "is": "a minimum", "energy_eV": 0.18, "lengths_Å": {"H75–As10": 5.05, "P74–H75": 1.42}, "other_bonds_since_the_reactants": "In7–P74 formed"}, {"state": "the saddle", "is": "a saddle", "energy_eV": 1.45, "lengths_Å": {"H75–As10": 1.65, "P74–H75": 2.01}, "angles_deg": {"P74–H75–As10": 151}, "imaginary_wavenumber_per_cm": 282, "stiff_vibrations_per_cm": [2185, 2382], "bonded_neighbours_Å": {"As4": "H73 1.51, In16 2.56, In8 2.66, In7 2.66", "In8": "As4 2.66, As20 2.69, As5 2.70, P74 2.72", "As10": "H75 1.65, In2 2.62, In1 2.62, In22 2.72", "P74": "H76 1.42, In7 2.72, In8 2.72", "H75": "As10 1.65"}, "bader_charges_e": {"As4": -0.36, "In8": 0.82, "As10": -0.55, "P74": 0.01, "H75": -0.03}, "gap_eV": {"r²SCAN+rVV10": 1.36, "HSE06-D3(BJ)": 1.69}, "dipole_e_Å": 0.15, "other_bonds_since_the_reactants": "In7–P74 formed"}, {"state": "the path's end", "is": "a minimum", "energy_eV": 1.18, "lengths_Å": {"H75–As10": 1.51, "P74–H75": 3.23}, "bonded_neighbours_Å": {"As4": "H73 1.51, In16 2.53, In7 2.67, In8 2.67", "In8": "P74 2.63, As4 2.67, As20 2.70, As5 2.74", "As10": "H75 1.51, In1 2.64, In2 2.64, In22 2.71", "P74": "H76 1.42, In8 2.63, In7 2.63", "H75": "As10 1.51"}, "bader_charges_e": {"As4": -0.39, "In8": 0.81, "As10": -0.39, "P74": -0.03, "H75": -0.19}, "gap_eV": {"r²SCAN+rVV10": 1.52, "HSE06-D3(BJ)": 1.9}, "dipole_e_Å": 0.01, "other_bonds_since_the_reactants": "In7–P74 formed"}]}, "structures": {"about": "Positions in Å of the reacting groups and the atoms that hold them, with the vacuum along +z. The slab is periodic in its plane, so two bonded atoms may be printed a cell apart. The minima and saddles are r²SCAN+rVV10's.", "the path's start": "In1 -0.01 11.60 15.54; In2 4.31 11.60 15.54; As4 2.15 4.25 15.58; As5 6.38 4.38 16.40; In7 0.08 5.89 15.93; In8 4.22 5.89 15.93; As10 2.15 10.35 16.25; In16 2.15 2.66 13.55; As20 4.28 7.51 13.87; In22 2.15 9.07 13.91; H73 2.15 3.37 16.81; P74 2.15 6.84 17.47; H75 2.15 5.79 18.43; H76 2.15 7.91 18.40", "the saddle": "In1 -0.19 11.67 15.54; In2 4.50 11.67 15.54; As4 2.15 4.24 15.65; As5 6.36 4.40 16.42; In7 0.15 5.93 16.12; In8 4.15 5.93 16.12; As10 2.15 10.58 15.99; In16 2.15 2.67 13.63; As20 4.28 7.47 13.91; In22 2.15 9.03 13.77; H73 2.15 3.37 16.88; P74 2.15 7.31 17.33; H75 2.15 9.29 17.01; H76 2.15 7.60 15.95", "the path's end": "In1 -0.29 11.76 15.49; In2 4.59 11.76 15.49; As4 2.15 4.14 15.61; As5 6.31 4.43 16.42; In7 0.27 5.94 16.18; In8 4.04 5.94 16.18; As10 2.15 10.77 15.76; In16 2.15 2.64 13.57; As20 4.27 7.45 13.96; In22 2.15 8.97 13.74; H73 2.15 3.22 16.81; P74 2.15 6.74 17.84; H75 2.15 9.85 16.95; H76 2.15 8.14 17.58"}, "notes_on_the_results": {"doubts": ["As relaxed, the path's start differs from the surface as it was built and described: it has gained 1 In–P bond."]}, "run_times": ["relaxations with the learned potential PET-MAD and D3(BJ) (76 atoms): 26 s on 8 vCPUs (AMD EPYC).", "search for the step's paths with the learned potential PET-MAD and D3(BJ) (76 atoms): 1,722 s on 16 vCPUs (AMD EPYC).", "r²SCAN+rVV10 relaxation in our DFT code, with the learned potential PET-MAD choosing the steps, 10 runs (76 atoms): 93 to 320 s each on 16 vCPUs (AMD EPYC, AMD EPYC 9755, Intel Xeon).", "r²SCAN+rVV10 single point in our DFT code, with a search for lower electronic states, 14 runs (76 atoms): 111 to 491 s each on 16 vCPUs (AMD EPYC, AMD EPYC 9755, Intel Xeon, Intel Xeon 6975P-C).", "r²SCAN+rVV10 search for saddles and their ends in our DFT code, with the learned potential PET-MAD choosing the steps (76 atoms): 6,457 s on 16 vCPUs (AMD EPYC).", "search for the lowest product with the learned potential PET-MAD and D3(BJ) (76 atoms): 143 s on 16 vCPUs (Intel Xeon).", "rev-vdW-DF2 single point in our DFT code, with a search for lower electronic states, 4 runs (76 atoms): 137 to 182 s each on 16 vCPUs (AMD EPYC, AMD EPYC 9755, Intel Xeon).", "RPBE single point in our DFT code, with a search for lower electronic states, 4 runs (76 atoms): 62 to 217 s each on 16 vCPUs (AMD EPYC, AMD EPYC 9755, Intel Xeon).", "HSE06-D3(BJ) single point in our DFT code, with a search for lower electronic states (76 atoms): 2,198 s on 16 vCPUs (AMD EPYC 9755).", "ωB97M-V single point in our DFT code, with a search for lower electronic states (76 atoms): 6,502 s on 16 vCPUs (AMD EPYC 9755).", "HSE06-D3(BJ) single point in our DFT code, with a search for lower electronic states, 3 runs (76 atoms): 24 to 30 s each on one H100.", "ωB97M-V single point in our DFT code, with a search for lower electronic states, 3 runs (76 atoms): 70 to 75 s each on one H100.", "r²SCAN+rVV10 force constants by finite differences in our DFT code, 2 runs (76 atoms): 1,395 to 1,416 s each on 16 vCPUs (AMD EPYC)."]}